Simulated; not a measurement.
{"formula": "NaLiMnSe2", "space_group": "P3m1", "property": "band gap", "method": {"name": "HSE06, without phonons or spin–orbit coupling", "program": "dft", "known_error": "In our tests on eight chalcogenides of divalent manganese, HSE06 missed the measured gap by 0.3 eV on average, and was about 1 eV too narrow in the one oxide."}, "notes": ["Whether the gap is direct is judged in the zone of the magnetic cell, which is 4 times as large as the crystal's primitive cell and folds its bands.", "Excitations within a partly filled d shell can absorb light far below this gap.", "The remaining notes are on the crystal's structure and ground state.", "r²SCAN can choose the wrong magnetic order, or give one to a crystal that really has none."], "caution": "The crystal's structure or ground state is in some doubt; see the notes after the results.", "structure": {"cell": {"a": 4.216, "c": 7.062}, "sites": [["Na", "1a", 0, 0, 0], ["Li", "1b", "1/3", "2/3", 0.3281], ["Mn", "1c", "2/3", "1/3", 0.593], ["Se", "1b", "1/3", "2/3", 0.7143], ["Se", "1c", "2/3", "1/3", 0.2394]], "relaxed_in": "r²SCAN", "starting_structure": "a calculated one, made by putting other elements into a structure from the Materials Project or the Crystallography Open Database and relaxing it with the learned potential PET-OMat"}, "values": {"band_gap_eV": 3.13, "gap_type": "direct", "least_direct_gap_eV": 3.13}, "ground_state": {"method": "r²SCAN", "program": "dft", "energy_above_hull_meV_per_atom": 0, "band_gap_eV": 2.45, "magnetic_order": "antiferromagnetic"}, "notes_on_the_results": {"notes": ["The remaining notes are on the crystal's structure and ground state.", "A non-collinear magnetic order, of which none was calculated, is likely to be lower."]}, "run_times": {"this_property": ["HSE06 single point with band energies (20 atoms, 3×3×3 k-mesh, bands at 7 k-points, spin-polarised): 75 s on 16 vCPUs (AMD EPYC)."]}}